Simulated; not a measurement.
{"formula": "Pt3In2Si", "space_group": "Cmcm", "property": "optical response and colour of a metal", "method": {"name": "r²SCAN", "program": "dft", "known_error": "In our tests on 21 metals, its reflectance near 633 nm missed the measured one by 4 percentage points in the median, but by 19 to 28 in copper, TiN and AuAl₂, and in an earlier test by 38 in VN."}, "notes": ["The spectrum is that of independent particles, without local fields or spin–orbit coupling. The free electrons' damping isn't calculated, but taken as 0.1 eV. The transitions between bands are smeared by 0.1 eV, and their lifetimes, which would smooth peaks and dips, are left out.", "A reflectance is a flat surface's at normal incidence, and the colour is that of its mirror reflection in daylight. They and ε are means over polarisations. The film is free-standing and has that mean ε, and the sunlight is AM1.5G. The sphere is far smaller than the wavelength, and a value for a range is a mean over photon energy.", "The lowest plasmon is taken as the first energy at which ε₁ rises through zero with an ε₂ under 2, or under 5 if that zero is sharp. The strongest peak of energy loss can lie far higher. Over 8 eV ε₁ often grazes zero, so the plasmon can be many eV wide, and another zero could have counted. Its energy hasn't been tested against measurement."], "structure": {"cell": {"a": 11.822, "b": 6.739, "c": 5.516}, "sites": [["Pt", "4a", 0, 0, 0], ["Pt", "8e", 0.3715, 0, 0], ["In", "8g", 0.1843, 0.1546, 0.25], ["Si", "4c", 0, 0.6965, 0.25]], "relaxed_in": "r²SCAN", "starting_structure": "a guess, made by putting other elements into another crystal's structure, and relaxing or resizing it with learned potentials"}, "values": {"unscreened_plasma_energy_of_free_electrons_eV": 5.38, "least_unscreened_plasma_energy_over_polarisations_eV": 4.48, "polarisation_of_plasmon_and_onset": "along b", "lowest_plasmon_eV": 12.57, "interband_onset_eV": null, "reflectance_percent": {"450 nm": 51, "550 nm": 56, "633 nm": 55, "650 nm": 55}, "permittivity_at_633_nm": {"ε1": -3.7, "ε2": 15}, "interband_ε2": {"0.5 eV": 70, "0.75 eV": 39, "1 eV": 24, "1.25 eV": 21, "1.5 eV": 19, "2 eV": 14, "3 eV": 11, "5 eV": 9.0}, "plasmonic_quality_−ε1/ε2_at_633_nm": 0.25, "colour_CIELAB": {"L*": 79, "a*": -2, "b*": 4, "C*": 5}, "sunlight_absorbed_by_an_opaque_piece_percent": 38, "daylight_through_a_10_nm_film_percent": 31, "width_of_hyperbolic_range_eV": 0.16, "absorption_of_a_small_sphere_in_water_um2_per_um3": {"400 to 700 nm": 16, "700 to 1350 nm": 6.6}, "mean_interband_ε2_from_800_to_2500_nm": 30}, "ground_state": {"method": "r²SCAN", "program": "dft", "energy_above_hull_meV_per_atom": 0, "magnetic_order": "none"}, "notes_on_the_results": {"notes": ["The free electrons' plasma energy is 5.38 eV (5.6 along a, 6.0 along b and 4.5 along c). The plasmon is given for light polarised along b, where the crystal conducts best. That polarisation's ε₁ first rises through zero at 5.29 eV, but with an ε₂ of 5.5 that is too damped to count as a plasmon. The lowest zero that is sharp, or has little loss, is the plasmon at 12.57 eV.", "For light polarised along b, the ε₂ of the transitions between bands is already over 1 at 0.3 eV, the lowest energy that is looked at, so no onset is given. A clear window, in which it stays under 1 just above the plasmon, is looked for only where the plasmon lies under 5 eV.", "At 633 nm, by axis, ε is −6.0 + 22i along a, −14 + 14i along b and 9.3 + 7.2i along c. Depending on the polarisation, it reflects 61% along a, 72% along b and 33% along c, a contrast of 40 points by the unrounded values.", "The absorption of a small sphere of it in water has no strong, clear peak between 0.5 and 5 eV, but rises to 61 μm² per μm³ by 5 eV. The sphere's plasmon needs ε₁ near −3.5 and a small ε₂.", "From 1.83 eV to 1.99 eV the crystal is hyperbolic: ε₁ is negative for one polarisation and positive for another, and in both larger in size than ε₂. The loss matters least at 1.86 eV, where ε is −5.6 + 22i along a, −17 + 15i along b and 7.2 + 6.4i along c. Its lower end is set by the positive ε₁, and just beyond it ε is 6.3 + 6.5i along c. Its upper end is set by the negative ε₁, and just beyond it ε is −14 + 14i along b."]}, "run_times": {"this_property": ["r²SCAN single point with independent-particle optics (12 atoms, 256 k-points, 183 bands, k·p interpolation between the k-points): 4.2 min on 4 vCPUs (AMD EPYC)."]}}